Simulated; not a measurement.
{"formula": "MnSnF6", "space_group": "P312", "property": "electric field gradients and quadrupole couplings", "method": {"name": "r²SCAN+U (U = 1.7 eV on Mn)", "program": "dft", "known_error": "In our tests on 74 crystals, none a known magnet or with a U, 83 quadrupole couplings lay typically 10% from the measured ones, but small ones can be far off, and in four salts with nearly degenerate d orbitals Fe's Mössbauer splittings were mostly 1.6 to 3 times too large."}, "notes": ["The gradients are for atoms at rest. Vzz is the tensor's principal value of largest size. A coupling is the size of eQVzz/h, for the isotope's tabulated quadrupole moment Q (Stone, IAEA, INDC(NDS)-0833, 2021).", "Spin–orbit coupling is left out, which can move the gradients at and beside Sn. In our tests it moved some heavy elements' by next to nothing, and Bi's in Bi₂Se₃ by over half.", "The gradients are those of the magnetic state, whose order, uneven filling of the orbitals or slight distortion can give a site a gradient or an asymmetry that the structure's symmetry forbids. Where it makes a site's atoms differ, the largest is given. An NQR line leaves out the hyperfine field of that order, which would split it.", "The remaining notes are on the crystal's structure and ground state.", "In our tests on five chlorides and bromides, the gap in r²SCAN with a U was up to 1.5 eV too narrow. We have tested no fluoride, whose gap may be several eV too narrow.", "r²SCAN+U can choose the wrong magnetic order, or give one to a crystal that really has none."], "caution": "The crystal's structure or ground state is in some doubt; see the notes after the results.", "structure": {"cell": {"a": 5.081, "c": 4.893}, "sites": [["Mn", "1a", 0, 0, 0], ["Sn", "1d", "1/3", "2/3", 0.5], ["F", "6l", 0.0271, 0.3455, 0.2614]], "relaxed_in": "r²SCAN+U (U = 1.7 eV on Mn)", "starting_structure": "a calculated one from the Alexandria database"}, "values": {"sites": {"Mn": {"Vzz_1e21_V_per_m2": -1.39, "asymmetry": 0.0, "Vzz_axis": "along c", "isotope": "55Mn", "quadrupole_coupling_size_MHz": 11.1, "highest_NQR_line_MHz": 3.32}, "Sn": {"Vzz_1e21_V_per_m2": -2.24, "asymmetry": 0.0}, "F": {"Vzz_1e21_V_per_m2": 12.8, "asymmetry": 0.18}}}, "ground_state": {"method": "r²SCAN+U", "program": "dft", "energy_above_hull_meV_per_atom": 8, "magnetic_order": "antiferromagnetic"}, "notes_on_the_results": {"notes": ["By Löwdin's projections, Mn's d orbitals hold 5.16 electrons, and dxy + dx²−y² − (dxz + dyz)/2 − dz² is −0.01, with z along the axis of Vzz. These counts move charge from anions to cations, so they compare only between sites with like neighbours, and to about 0.03 electron. A positive imbalance makes Vzz more positive, but uneven p orbitals, which aren't counted, often outweigh it.", "The remaining notes are on the crystal's structure and ground state.", "The crystal lies 8 meV per atom above another structure of this formula, one from the Materials Project in space group R-3."]}, "run_times": {"this_property": ["r²SCAN+U single point with electric field gradients (32 atoms, 128 k-points, spin-polarised): 66 s on 16 vCPUs (AMD EPYC).", "r²SCAN+U single point (32 atoms, 128 k-points, spin-polarised): 81 s on 16 vCPUs (AMD EPYC).", "Together these used 39 vCPU-minutes."]}}